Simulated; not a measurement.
{"formula": "Mg3N2", "space_group": "Ia-3", "property": "point defect", "of": {"defect": "S on N's site", "site": ["N", "8a", 0, 0, 0]}, "method": {"name": "HSE06 supercell at one k-point, with the atoms held where r²SCAN left them after a search in PBEsol, and corrected for its size", "program": "VASP 6.6.1, with our DFT code for the band gap and the permittivities, and pydefect 0.10.1 for the correction", "known_error": "Twenty donors' levels were 0.13 eV from measured ones on average, but the eight deeper than 0.1 eV were 0.3 off and the worst 1.2."}, "notes": ["A DX centre isn't ruled out, since the search has missed that deep state of charge −1 in other such donors. Only the nearest neighbours are listed, so longer bonds may be left out.", "The remaining notes are on the crystal's structure and ground state.", "The gap in r²SCAN is typically 20 to 30% too narrow, by our tests."], "caution": "Some of these results are doubtful; see the notes after them.", "values": {"host_band_gap_eV": 2.75, "stable_charges": [1, 0], "transition_levels": [{"charges": "+1/0", "above_valence_band_eV": 2.72, "below_conduction_band_eV": 0.03, "kind": "shallow donor"}]}, "structure": {"cell": {"a": 9.932}, "sites": [["Mg", "48e", 0.0978, 0.139, 0.6323], ["N", "8a", 0, 0, 0], ["N", "24d", 0.2808, 0, 0.25]], "relaxed_in": "r²SCAN", "starting_structure": "a calculated one from the Materials Project"}, "ground_state": {"method": "r²SCAN", "program": "our DFT code", "energy_above_hull_meV_per_atom": 0, "magnetic_order": "none"}, "notes_on_the_results": {"notes": ["Charges from +1 to −1 were calculated, in a supercell of 80 atoms whose images lie 9.9 Å apart. There, at one mean-value k-point, away from Γ, VASP relaxed eight defect structures with PBEsol, and then, with r²SCAN, the best at each charge that the defect held. A relaxation stops, often at its first step in the second functional, once it is predicted to gain under 4 meV more in the first or 8 meV in the second, and that gain is counted. One that runs out of steps may have up to 50 meV left. The size correction (after Kumagai and Oba) uses a static permittivity of 9.7. Of two sites it is on the one that is lowest at a charge of +1, by 0.24 eV in PBEsol. Its other charges were started only there, and on another site its levels may differ.", "VASP then ran HSE06 on two of the defect's structures and on the perfect cell, with the atoms held. Those are the states that were stable in r²SCAN or might become so, and the hybrid hasn't tested any other charge. The valence-band top is the perfect cell's highest level, moved by r²SCAN's step from its k-point to the true top, and the gap of 2.8 eV is HSE06's by our DFT code.", "As the Fermi level rises through the gap, the defect's charge goes from +1 to 0. (+1/0) is shallow: no deeper state of its electron was found, and a hydrogen-like model with a calculated band mass of 0.22 free-electron masses binds it by roughly 0.032 eV. No negative state was found to be stable in the gap.", "Counting from the valence-band top, the study from r²SCAN's energies, in the same gap, has (+1/0) shallow, about 0.032 eV from the conduction-band bottom by a hydrogen-like model.", "At a charge of +1, it has 6 Mg at 2.41 Å, where N had 6 Mg at 2.14 Å.", "In HSE06 some of the charge is in a band at a charge of 0, so that state is left out.", "These further numbers aren't settled. A state at a charge of 0 isn't counted, since some of the charge is in a band. If it is counted, then by HSE06's own states, at +1 and 0, (+1/0) lies 0.54 eV inside the conduction band. The energy of so spread an electron depends on the cell. At its one k-point, the perfect crystal's lowest empty level lies 0.90 eV above the conduction-band bottom, and the electron gains up to 0.13 eV by exchange with itself.", "A shallow level's depth isn't the hybrid's own, since the model takes its mass and permittivity from the study in r²SCAN. HSE06 often makes so wide a gap too narrow, by a few tenths of an eV or, in the widest, by over 2 eV, so levels may lie further from one edge or both than is given, and one just inside the true gap may be missed."]}, "run_times": {"this_property": ["Our DFT code, r²SCAN single point (40 atoms, 3×3×3 k-mesh): 6 s on 4 vCPUs (Intel Xeon).", "Our DFT code, HSE06 single point with band energies (40 atoms, 3×3×3 k-mesh, bands at 1 k-point): 51 s on 16 vCPUs (AMD EPYC).", "Our DFT code, r²SCAN single point with band energies (40 atoms, 32 k-points, bands at 4 k-points): 11 s on 4 vCPUs (Intel Xeon).", "Our DFT code, r²SCAN DFPT Γ-point phonons, permittivity and Born charges with their ground state (40 atoms, 32 k-points, 32-point k-mesh for the density and further k-points of its own for the field's response): 98 s on 16 vCPUs (AMD EPYC).", "pydefect, finite-size charge corrections, 8 runs: 2 to 3 s each on 4 vCPUs, summing to 17 s.", "Its runs, timed or not, include those on the perfect crystal, and the semilocal search for the defect's structures."]}}